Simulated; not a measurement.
{"formula": "K2S3O6", "space_group": "Pnma", "property": "phonon spectrum", "method": {"name": "harmonic phonons by finite displacements in r²SCAN", "program": "The DFT code for the forces and phonopy 4.13 for the interpolation, with our own scripts for the force constants and sums", "known_error": "In our tests of r²SCAN on insulators without moments, the highest optical frequency at Γ, without any longitudinal shift, was typically 1.3% from the measured one (91 crystals) and the entropy at 298 K 1.2% (62), with nine in ten within about 6 and 4%, but one soft polar mode was 30% too low."}, "notes": ["The force constants are from frozen waves at 8 distinct wavevectors, on a superlattice that is at least 11 Å across.", "The LO–TO splitting is from Born charges and ε∞ found by perturbation theory with r²SCAN.", "The optical frequencies at Γ are without the shift of the longitudinal modes.", "The sums over the modes are given whether or not the crystal survives to each temperature, and leave out anharmonicity and thermal expansion.", "An instability between the calculated wavevectors could be missed, as could a weak one to a uniform strain.", "The Debye temperature is that of a Debye spectrum with the same mean frequency, and can lie far from the usual one, which rests on the sound waves.", "The dispersion's lines are in the reciprocal axes of the conventional cell, and run from Γ up to the wave that doubles the primitive cell. A point with * is interpolated, which is least sure for the lowest branches, and can make a real mode imaginary. At ζ = 0 the longitudinal modes have their shift for that direction. Only the lowest and the highest modes are listed, and … stands for the rest.", "Wavevectors q are in the reciprocal axes of the conventional cell.", "The remaining notes are on the crystal's structure and ground state.", "The gap in r²SCAN is typically 20 to 30% too narrow, by our tests."], "caution": "Some of these results are doubtful; see the notes after them.", "structure": {"cell": {"a": 9.819, "b": 5.726, "c": 13.688}, "sites": [["K", "4c", 0.1322, 0.25, 0.0906], ["K", "4c", 0.1766, 0.25, 0.7607], ["S", "4c", 0.0313, 0.25, 0.3216], ["S", "4c", 0.0929, 0.25, 0.4699], ["S", "4c", 0.3053, 0.25, 0.4697], ["O", "4c", 0.3255, 0.25, 0.5757], ["O", "4c", 0.3838, 0.25, 0.1651], ["O", "8d", 0.0828, 0.0375, 0.2761], ["O", "8d", 0.1445, 0.5381, 0.9227]], "relaxed_in": "r²SCAN", "starting_structure": "a measured one from the Crystallography Open Database"}, "values": {"has_imaginary_modes": null, "highest_frequency_cm-1": 1273, "optical_frequencies_at_gamma_cm-1": [23, 40, 40, 40, 45, 45, 46, 46, 49, 60, 62, 62, 63, 67, 68, 73, 74, 76, 76, 78, 78, 80, 85, 89, 89, 90, 97, 97, 97, 101, 104, 105, 106, 117, 117, 118, 119, 119, 124, 126, 126, 131, 132, 135, 136, 136, 141, 143, 143, 143, 145, 145, 146, 148, 153, 164, 169, 245, 246, 247, 250, 253, 254, 255, 256, 257, 258, 258, 259, 316, 316, 318, 320, 404, 404, 405, 405, 419, 421, 427, 427, 519, 520, 520, 521, 523, 524, 524, 528, 529, 530, 531, 532, 545, 547, 548, 552, 581, 586, 587, 616, 648, 655, 671, 674, 1015, 1016, 1019, 1023, 1047, 1049, 1061, 1061, 1209, 1209, 1210, 1213, 1215, 1221, 1223, 1223, 1223, 1224, 1226, 1228, 1231, 1243, 1251, 1257], "highest_longitudinal_frequency_at_gamma_cm-1": 1271, "frequencies_at_zone_boundary_cm-1": {"q = (0, 0, 1/2)": [19, 19, 22, 22, 37, 37, 39, 39, 44, 44, 53, 53, 57, 57, 62, 62, 68, 68, 71, 71, 77, 77, 78, 78, 83, 83, 88, 88, 94, 94, 100, 100, 100, 100, 105, 105, 118, 118, 119, 119, 124, 124, 125, 125, 129, 129, 138, 138, 140, 140, 142, 142, 144, 144, 145, 145, 156, 156, 177, 177, 245, 245, 249, 249, 253, 253, 257, 257, 257, 257, 258, 258, 316, 316, 319, 319, 404, 404, 405, 405, 421, 421, 427, 427, 519, 519, 521, 521, 524, 524, 526, 526, 530, 530, 531, 531, 546, 546, 552, 552, 584, 584, 610, 610, 658, 658, 673, 673, 1017, 1017, 1022, 1022, 1050, 1050, 1061, 1061, 1209, 1209, 1211, 1211, 1218, 1218, 1224, 1224, 1225, 1225, 1230, 1230, 1243, 1243, 1257, 1257], "q = (1/2, 0, 0)": [26, 26, 28, 28, 36, 36, 47, 47, 54, 54, 57, 57, 65, 65, 67, 67, 67, 67, 70, 70, 74, 74, 75, 75, 84, 84, 92, 92, 93, 93, 99, 99, 101, 101, 105, 105, 106, 106, 112, 112, 125, 125, 129, 129, 130, 130, 131, 131, 142, 142, 142, 142, 145, 145, 149, 149, 160, 160, 168, 168, 246, 246, 250, 250, 254, 254, 255, 255, 257, 257, 259, 259, 317, 317, 318, 318, 404, 404, 405, 405, 420, 420, 428, 428, 519, 519, 521, 521, 523, 523, 526, 526, 529, 529, 532, 532, 548, 548, 549, 549, 579, 579, 617, 617, 660, 660, 673, 673, 1013, 1013, 1031, 1031, 1048, 1048, 1061, 1061, 1211, 1211, 1213, 1213, 1216, 1216, 1217, 1217, 1226, 1226, 1228, 1228, 1245, 1245, 1257, 1257], "q = (0, 1/2, 1/2)": [28, 28, 44, 44, 48, 48, 49, 49, 57, 57, 61, 61, 73, 73, 74, 74, 77, 77, 85, 85, 88, 88, 89, 89, 90, 90, 92, 92, 98, 98, 99, 99, 100, 100, 106, 106, 108, 108, 117, 117, 121, 121, 127, 127, 134, 134, 135, 135, 138, 138, 143, 143, 144, 144, 148, 148, 158, 158, 159, 159, 245, 245, 247, 247, 255, 255, 255, 255, 259, 259, 262, 262, 320, 320, 320, 320, 404, 404, 405, 405, 422, 422, 423, 423, 523, 523, 523, 523, 524, 524, 524, 524, 535, 535, 535, 535, 545, 545, 550, 550, 576, 576, 589, 589, 657, 657, 661, 661, 1013, 1013, 1014, 1014, 1051, 1051, 1052, 1052, 1210, 1210, 1211, 1211, 1221, 1221, 1225, 1225, 1239, 1239, 1240, 1240, 1241, 1241, 1270, 1270], "q = (1/2, 0, 1/2)": [31, 31, 33, 33, 35, 35, 49, 49, 49, 49, 52, 52, 65, 65, 68, 68, 69, 69, 73, 73, 73, 73, 77, 77, 78, 78, 93, 93, 96, 96, 98, 98, 102, 102, 103, 103, 107, 107, 110, 110, 126, 126, 128, 128, 129, 129, 132, 132, 140, 140, 143, 143, 144, 144, 148, 148, 166, 166, 167, 167, 247, 247, 249, 249, 254, 254, 255, 255, 256, 256, 259, 259, 317, 317, 318, 318, 404, 404, 405, 405, 420, 420, 428, 428, 519, 519, 521, 521, 524, 524, 525, 525, 529, 529, 532, 532, 549, 549, 549, 549, 582, 582, 611, 611, 661, 661, 673, 673, 1014, 1014, 1028, 1028, 1050, 1050, 1061, 1061, 1211, 1211, 1213, 1213, 1216, 1216, 1217, 1217, 1226, 1226, 1228, 1228, 1246, 1246, 1257, 1257], "q = (0, 1/2, 0)": [31, 31, 40, 40, 47, 47, 54, 54, 58, 58, 58, 58, 73, 73, 74, 74, 80, 80, 84, 84, 87, 87, 88, 88, 91, 91, 92, 92, 98, 98, 98, 98, 101, 101, 102, 102, 108, 108, 118, 118, 120, 120, 125, 125, 133, 133, 137, 137, 139, 139, 142, 142, 148, 148, 148, 148, 158, 158, 159, 159, 245, 245, 247, 247, 254, 254, 255, 255, 258, 258, 262, 262, 320, 320, 320, 320, 404, 404, 405, 405, 422, 422, 423, 423, 523, 523, 524, 524, 524, 524, 525, 525, 535, 535, 535, 535, 545, 545, 550, 550, 576, 576, 588, 588, 657, 657, 661, 661, 1013, 1013, 1014, 1014, 1051, 1051, 1052, 1052, 1210, 1210, 1211, 1211, 1221, 1221, 1227, 1227, 1233, 1233, 1240, 1240, 1245, 1245, 1270, 1270], "q = (1/2, 1/2, 0)": [34, 34, 34, 34, 50, 50, 50, 50, 66, 66, 66, 66, 73, 73, 73, 73, 83, 83, 83, 83, 89, 89, 89, 89, 93, 93, 93, 93, 96, 96, 96, 96, 101, 101, 101, 101, 113, 113, 113, 113, 119, 119, 119, 119, 134, 134, 134, 134, 138, 138, 138, 138, 150, 150, 150, 150, 162, 162, 162, 162, 246, 246, 246, 246, 256, 256, 256, 256, 258, 258, 258, 258, 320, 320, 320, 320, 404, 404, 404, 404, 423, 423, 423, 423, 523, 523, 523, 523, 524, 524, 524, 524, 535, 535, 535, 535, 547, 547, 547, 547, 584, 584, 584, 584, 659, 659, 659, 659, 1015, 1015, 1015, 1015, 1051, 1051, 1051, 1051, 1209, 1209, 1209, 1209, 1226, 1226, 1226, 1226, 1235, 1235, 1235, 1235, 1258, 1258, 1258, 1258], "q = (1/2, 1/2, 1/2)": [36, 36, 36, 36, 49, 49, 49, 49, 64, 64, 64, 64, 73, 73, 73, 73, 83, 83, 83, 83, 86, 86, 86, 86, 93, 93, 93, 93, 97, 97, 97, 97, 103, 103, 103, 103, 112, 112, 112, 112, 122, 122, 122, 122, 132, 132, 132, 132, 139, 139, 139, 139, 149, 149, 149, 149, 161, 161, 161, 161, 246, 246, 246, 246, 256, 256, 256, 256, 258, 258, 258, 258, 320, 320, 320, 320, 404, 404, 404, 404, 423, 423, 423, 423, 523, 523, 523, 523, 524, 524, 524, 524, 535, 535, 535, 535, 547, 547, 547, 547, 584, 584, 584, 584, 659, 659, 659, 659, 1015, 1015, 1015, 1015, 1051, 1051, 1051, 1051, 1209, 1209, 1209, 1209, 1227, 1227, 1227, 1227, 1235, 1235, 1235, 1235, 1258, 1258, 1258, 1258]}, "dispersion_cm-1": {"(ζ, 0, 0)": {"ζ = 0": [0, 0, 0, 23, 40, 40, 40, 45, 45, 46, 46, 49, 60, 62, 62, 64, 67, 68, "…", 1231, 1231, 1251, 1256, 1257], "ζ = 1/4*": [15, 15, 27, 35, 36, 39, 40, 46, 46, 48, 51, 52, 60, 65, 65, "…", 1230, 1239, 1250, 1256, 1257], "ζ = 1/2": [26, 26, 28, 28, 36, 36, 47, 47, 54, 54, 57, 57, 65, 65, 67, 67, 67, 67, 70, 70, 74, 74, 75, 75, 84, 84, 92, 92, 93, 93, "…", 1217, 1217, 1226, 1226, 1228, 1228, 1245, 1245, 1257, 1257]}, "(0, ζ, 0)": {"ζ = 0": [0, 0, 0, 23, 40, 40, 43, 45, 45, 46, 46, 49, 60, 62, 62, 63, 67, 68, "…", 1231, 1243, 1251, 1257, 1271], "ζ = 1/4*": [25, 27, 27, 37, 39, 44, 47, 50, 50, 52, 61, 62, 65, 66, 68, "…", 1233, 1247, 1250, 1257, 1272], "ζ = 1/2": [31, 31, 40, 40, 47, 47, 54, 54, 58, 58, 58, 58, 73, 73, 74, 74, 80, 80, 84, 84, 87, 87, 88, 88, 91, 91, 92, 92, 98, 98, "…", 1227, 1227, 1233, 1233, 1240, 1240, 1245, 1245, 1270, 1270]}, "(0, 0, ζ)": {"ζ = 0": [0, 0, 0, 23, 40, 40, 40, 45, 45, 46, 46, 49, 60, 62, 62, 63, 67, 68, "…", 1231, 1243, 1243, 1256, 1257], "ζ = 1/4*": [11, 11, 18, 22, 34, 39, 41, 42, 46, 47, 50, 52, 54, 57, 64, "…", 1230, 1243, 1243, 1257, 1257], "ζ = 1/2": [19, 19, 22, 22, 37, 37, 39, 39, 44, 44, 53, 53, 57, 57, 62, 62, 68, 68, 71, 71, 77, 77, 78, 78, 83, 83, 87, 87, 94, 94, "…", 1224, 1224, 1225, 1225, 1230, 1230, 1243, 1243, 1257, 1257]}}, "density_of_states": {"bin_width_cm-1": 100, "percent_of_modes": [24, 21, 9, 3, 6, 14, 4, 0, 0, 0, 6, 0, 12]}, "mean_frequency_cm-1": 416, "mean_frequency_by_element_cm-1": {"K": 113, "S": 502, "O": 475}, "debye_temperature_of_the_mean_frequency_K": 799, "widest_gap_cm-1": 339, "branch_groups": [{"branches": 60, "range_cm-1": [0, 182], "kinetic_energy_percent": {"O": 40, "K": 40, "S": 20}}, {"branches": 12, "range_cm-1": [245, 262], "kinetic_energy_percent": {"O": 84, "S": 15}}, {"branches": 4, "range_cm-1": [316, 321], "kinetic_energy_percent": {"O": 67, "S": 33}}, {"branches": 4, "range_cm-1": [404, 405], "kinetic_energy_percent": {"S": 74, "O": 26}}, {"branches": 4, "range_cm-1": [419, 428], "kinetic_energy_percent": {"S": 59, "O": 41}}, {"branches": 12, "range_cm-1": [519, 536], "kinetic_energy_percent": {"O": 82, "S": 18}}, {"branches": 4, "range_cm-1": [545, 552], "kinetic_energy_percent": {"O": 74, "S": 26}}, {"branches": 4, "range_cm-1": [576, 622], "kinetic_energy_percent": {"S": 58, "O": 42}}, {"branches": 4, "range_cm-1": [648, 674], "kinetic_energy_percent": {"S": 57, "O": 43}}, {"branches": 4, "range_cm-1": [1013, 1035], "kinetic_energy_percent": {"O": 92}}, {"branches": 4, "range_cm-1": [1047, 1061], "kinetic_energy_percent": {"O": 86, "S": 14}}, {"branches": 16, "range_cm-1": [1207, 1273], "kinetic_energy_percent": {"O": 57, "S": 43}}], "zero_point_energy_meV_per_atom": 77.4, "vibrational_free_energy_meV_per_atom": {"50 K": 77, "100 K": 73, "200 K": 58, "298 K": 35, "600 K": -68, "1000 K": -258}, "vibrational_entropy_J_per_K_mol_atoms": {"50 K": 4.0, "100 K": 9.9, "200 K": 18.9, "298 K": 25.5, "600 K": 39.5, "1000 K": 51.2}, "isochoric_heat_capacity_J_per_K_mol_atoms": {"50 K": 6.3, "100 K": 10.7, "200 K": 15.3, "298 K": 17.9, "600 K": 22.0, "1000 K": 23.7}, "isochoric_specific_heat_at_298_K_J_per_g_K": 0.729, "mean_on_site_force_constant_N_per_m": {"K": 33, "S": 809, "O": 365}, "rms_displacement_along_one_axis_at_298_K_Å": null, "rms_displacement_along_one_axis_at_0_K_Å": null, "rms_displacement_by_axis_at_298_K_Å": null}, "ground_state": {"method": "r²SCAN", "program": "dft", "energy_above_hull_meV_per_atom": 41, "magnetic_order": "none"}, "notes_on_the_results": {"notes": ["The zone's boundary is listed only where a wave doubles the cell. The softest mode there has 42% of its kinetic energy on S, 40% on O and 18% on K, and moves the atoms mostly along b. O moves furthest.", "A mode at Γ or on the zone's boundary is too soft, beside the calculation's noise, to be sure of its frequency or that it's real, so the displacements are unsettled and may be far off, and the sums at 50 to 200 K are less sure than the rest.", "The remaining notes are on the crystal's structure and ground state.", "The crystal's relaxation moved far from the starting structure."]}, "run_times": {"this_property": ["r²SCAN single point (44 atoms, 16 k-points): 34 s on 4 vCPUs (AMD EPYC).", "r²SCAN single point, 168 runs: from 11 s (44 atoms, 16 k-points) to 42 s (88 atoms, 8 k-points) on 16 vCPUs (AMD EPYC), summing to 68 min.", "r²SCAN DFPT permittivity and Born charges with their ground state (44 atoms, 16 k-points, further k-points of its own for the field's response): 62 s on 4 vCPUs (AMD EPYC 9R45).", "phonopy, phonon spectrum and thermal properties from given force constants (44 atoms): 9 s on 4 vCPUs (AMD EPYC).", "phonopy, phonon density of states from given force constants (44 atoms): 3 s on 4 vCPUs (AMD EPYC).", "phonopy, phonon dispersion from given force constants (44 atoms): 2 s on 4 vCPUs (AMD EPYC).", "Together these used 18 vCPU-hours."]}}